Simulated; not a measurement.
{"formula": "Y2Ge2Bi", "space_group": "P4/mbm", "property": "electric field gradients and quadrupole couplings", "method": {"name": "r²SCAN", "program": "dft", "known_error": "In our tests on 74 crystals, 83 quadrupole couplings of various elements lay typically 10% from the measured ones, and within 25% four times in five, though small ones can be far off."}, "notes": ["The gradients are for atoms at rest. Vzz is the tensor's principal value of largest size. A coupling is the size of eQVzz/h, for the isotope's tabulated quadrupole moment Q (Stone, IAEA, INDC(NDS)-0833, 2021, and for Bi arXiv:2503.19488). The gradients are calculated with harder PAW data than usual, which can change the gradients at elements other than Bi by about a tenth.", "Spin–orbit coupling is left out, which can move the gradients at and beside Bi. In our tests it moved some heavy elements' by next to nothing, and Bi's in Bi₂Se₃ by over half."], "caution": "Some of these results are doubtful; see the notes after them.", "values": {"sites": {"Y": {"Vzz_1e21_V_per_m2": 6.23, "asymmetry": 0.21}, "Ge": {"Vzz_1e21_V_per_m2": -11.1, "asymmetry": 0.17, "isotope": "73Ge", "quadrupole_coupling_size_MHz": 52.6, "highest_NQR_line_MHz": 8.75}, "Bi": {"Vzz_1e21_V_per_m2": -59.8, "asymmetry": 0.0, "Vzz_axis": "along c", "isotope": "209Bi", "quadrupole_coupling_size_MHz": 610, "highest_NQR_line_MHz": 102}}}, "structure": {"cell": {"a": 7.703, "c": 4.092}, "sites": [["Y", "4g", 0.1801, 0.6801, 0], ["Ge", "4h", 0.3849, 0.8849, 0.5], ["Bi", "2b", 0, 0, 0.5]], "relaxed_in": "r²SCAN", "starting_structure": "a calculated one from the Alexandria database"}, "ground_state": {"method": "r²SCAN", "program": "dft", "energy_above_hull_meV_per_atom": 133, "magnetic_order": "none"}, "notes_on_the_results": {"notes": ["By Löwdin's projections, Bi's p orbital along the axis of Vzz holds 1.30 electrons, and the two across it 0.98 each on average. These counts move charge from anions to cations, so they compare only between sites with like neighbours, and to about 0.03 electron. In our tests such counts followed large changes of a gradient, but not always those of about 10%.", "At Y and Ge, a coarser mesh of k-points may change the gradient by up to a quarter, or by 0.04 × 10²¹ V/m² where it is small."]}, "run_times": {"this_property": ["r²SCAN single point with electric field gradients, 2 runs (10 atoms, 800 eV cutoff): 29 s (1,620 k-points) and 35 s (784 k-points) on 16 vCPUs.", "r²SCAN single point (10 atoms, 384 k-points): 28 s on 4 vCPUs (Intel Xeon).", "Together these used 19 vCPU-minutes."]}}